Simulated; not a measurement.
{"property": "capture of carriers at a defect's level", "host": "crystalline InGaZnO₄, with Ga and Zn ordered in rows", "formula": "InGaZnO4", "space_group": "P2/m", "defect": "Mg on a site of Zn next to a vacancy of Ga", "symbol": "Mg_Zn–v_Ga", "level": "(-1/-2)", "method": "Every value is calculated by DFT, and not measured, in our plane-wave PAW DFT code. Each is under its method's name: the screened hybrid HSE06; DD-r²SCAN, which is r²SCAN with a share of 1/ε∞ = 0.247 of unscreened exact exchange; the middle-range hybrid HISS; or plain r²SCAN, whose gap is too narrow. The cell has 168 sites, on r²SCAN's lattice, with one mean-value k-point and smooth cutoffs centred on 510 eV (HSE06 and HISS) and 540 eV (DD-r²SCAN and r²SCAN). Each charge's start came from a search of many sites, shapes and spins in r²SCAN and HSE06, on an earlier build. HSE06 relaxed those starts. To find two states that a downhill path joins, one charge's structure is then given the other charge and relaxed. Each method relaxed both states at those spins, and followed each along the line through the minima, with closed shells kept unpolarised. Lower electronic states were searched for at both minima's structures, and not at the other points. The points take a looser SCF tolerance than the default, which moved a test's energy by under 0.2 meV. Where the carrier leaves its orbital on the defect, the difference of the two curves is extended as a straight line. Levels have Kumagai and Oba's correction (Phys. Rev. B 89, 195205), and count from that method's own band edges. The ions beyond the cell are added, as a second vibration that a point charge displaces, to the relaxation energies, Huang–Rhys factors, light, barriers and cross-sections. Cross-sections follow Alkauskas, Yan and Van de Walle (Phys. Rev. B 90, 075202), on each method's anharmonic curves. All take HSE06's electron–phonon coupling with the bands within 26 meV of the edge, uncorrected for the cell's charge, and a point charge's Sommerfeld factor at HSE06's harmonic mean mass. That analysis is by our own code. There is no spin–orbit coupling, dispersion term, vibrational entropy or narrowing of the gap by vibrations.", "lab_check": {"result": "This kind missed most of the marks that were set before it was compared with measurements. Only its levels passed. The figures are HSE06's, mostly for Si, Ge and GaN, and no gate oxide or silicon nitride was checked.", "levels": "Passed in HSE06 and DD-r²SCAN, and missed in the other two. 55 of 57 were found, and missed by 0.13 eV on average (10% of the gap), and by up to 0.67. DD-r²SCAN's missed by 0.13, HISS's by 0.18 and r²SCAN's by 0.28. Differences within a host missed by 0.14 eV, which is 90% of their mean size, though those over 0.2 eV had the right sign in 93% of pairs. The only three in oxides (Ga₂O₃ and ZnO) were all about 0.4 eV too shallow (34 to 71% of their depth). HSE06's gaps of GaN and AlN are 8% too narrow, and the other hybrids' 5 to 16% too wide. Oxides' gaps may be further off.", "relaxation_energies": "Missed. 20 were too large by 0.17 eV on average (53% of the measured mean), as an offset and not a factor, and the other hybrids' were larger still. In GaN about 0.07 eV of that comes from how the measured ones are defined. Changes within a host were good to 28%, and those over 0.1 eV had the right sign in 96% of pairs. Ten phonon energies were 37% too low, largely as they leave out the ions beyond the cell.", "light": "Missed. All 16 energies were too low, by 0.45 eV on average (17%; DD-r²SCAN's missed by 12% and HISS's by 11%) and by up to 1.3 in ZnO, though changes over 0.2 eV within a host all had the right sign. Ten widths in GaN were within 11% on average, but their order was unreliable.", "cross_sections": "Missed badly. 30 of 44 got a value. The 16 that release under three times their relaxation energy were off by a median factor of 10, and by up to 10⁵. The other 14 were off by a median factor of about 6,000, and by up to 10¹⁰ or more, nearly all too low, as were all 7 at attractive centres.", "barriers": "Missed. The cross-sections' own had a value for only 11, which missed by 0.02 eV on average, or as much as their size. Of the 16 classical barriers on the curves, 8 were under 0.1 eV, and the rest were 0.12 to 2.3 eV. So a high barrier or a small cross-section here doesn't show that the real capture is slow."}, "known_error": "A random sample, of 69 levels of 25 defects, was repeated in HSE06 in a cell about twice as large, at one k-point. In gaps over 2 eV the levels moved by 0.3% of the gap on average, the relaxation energies by 1.5% of their mean and the barriers by 5% of theirs. In narrower gaps those were 1.3%, 7% and 27%, the last mostly in a few cases. Cross-sections typically moved under twofold, but at worst by over 10⁵ (in Ge). By the later, fuller set of those repeats, about one in nine distances between the minima, and one in seven Huang–Rhys factors, moved by 10% or more. Searching 26 crossings in all coordinates changed their barriers by about 20% of their mean, and lowered 5 by over 0.1 eV. In a small cell, VASP's HSE06 repeated 172 sums of the two relaxation energies to 0.3% of their mean in the wider gaps, and to 0.5% in the narrower. In one more it ended in another electronic state, and was 55% higher. A barrier that rests on an extended curve is rough. Searching 61 defects again, with three times the random moves, found a lower state at 7 of their 183 stable charges (4%).", "definitions": "Q is the mass-weighted distance along the straight line from the higher charge's minimum (x = 0) to the lower's (x = 1). A charge's relaxation energy is its energy at the other's structure above its own minimum. Its phonon energy is from the cell's curvature along Q about that minimum, and its Huang–Rhys factor counts the phonons in its relaxation. A barrier on the curves is the least classical energy at which the two states meet, with the carrier at its band's edge. Tunnelling or a crossing off the line can make a real activation energy far lower, and a repulsive centre's field adds to it. Marcus's is (released − λ)²/4λ, for the mean relaxation energy λ, where the two are within twofold. A capture is inverted if it releases more than the final charge's relaxation energy. Light's energies are vertical ones, between the level and that band's edge. They're given where they lie in the gap and both charges keep the carrier on the defect, and don't show that it glows. A width is at half height, for a Gaussian. It takes one vibration along the line for all those in the cell, and so is narrower than they would give wherever soft and stiff ones both take part. A cross-section is for direct capture by many phonons alone, into one final structure, and is the coefficient over √(3kT/m), with the density-of-states mass. It leaves out capture through excited or hydrogen-like states, other vibrations, Auger capture and light, so a real one can be far larger. The carrier is taken to be in its band, though many oxides trap holes by themselves. A host's atom between the sites, with an empty site beside it, has sometimes just swung aside by about 1 Å, with its bonds whole. A small v is a vacancy.", "notes_with_values_in_HSE06_unless_they_name_another_method": ["Some of these results are doubtful; see the notes after them."], "band_gap_eV": {"HSE06": 3.02, "DD-r²SCAN": 4.08, "HISS": 4.04, "r²SCAN": 1.79}, "level_above_valence_band_eV": {"HSE06": 0.08, "DD-r²SCAN": 0.12, "HISS": -0.39, "r²SCAN": 0.33}, "distance_between_the_minima_u½Å": {"HSE06": 3.28, "DD-r²SCAN": 3.34, "HISS": 3.53, "r²SCAN": 1.08}, "longest_move_of_an_atom_Å": {"HSE06": 0.27, "DD-r²SCAN": 0.26, "HISS": 0.24, "r²SCAN": 0.06}, "part_of_each_relaxation_energy_from_ions_beyond_the_cell_eV": 0.26, "states": [{"charge": -1, "net_spin_μB": 0, "structure_in_HSE06": "One Mg lies on a 5-fold site of Zn, with 5 O at 1.98 to 2.07 Å. A 5-fold site of Ga is empty, 3.08 Å from the Mg.", "relaxation_energy_eV": {"HSE06": 0.69, "DD-r²SCAN": 0.76, "HISS": 0.72, "r²SCAN": 0.31}, "phonon_energy_meV": {"HSE06": 23, "DD-r²SCAN": 24, "HISS": 24, "r²SCAN": 19}, "Huang_Rhys_factor": {"HSE06": 22.0, "DD-r²SCAN": 24.0, "HISS": 23.0, "r²SCAN": 6.2}}, {"charge": -2, "net_spin_μB": 1, "structure_in_HSE06": "One Mg lies on a 5-fold site of Zn, with 5 O at 1.96 to 2.08 Å. A 5-fold site of Ga is empty, 3.08 Å from the Mg.", "relaxation_energy_eV": {"HSE06": 0.69, "DD-r²SCAN": 0.8, "HISS": 0.93, "r²SCAN": 0.32}, "phonon_energy_meV": {"HSE06": 25, "DD-r²SCAN": 27, "HISS": 29, "r²SCAN": 22}, "Huang_Rhys_factor": {"HSE06": 21.0, "DD-r²SCAN": 24.0, "HISS": 27.0, "r²SCAN": 6.7}}], "electron_capture": {"reaction": "Mg_Zn–v_Ga(-1) + e⁻ → Mg_Zn–v_Ga(-2)", "centre": "repulsive", "energy_released_eV": {"HSE06": 2.93, "DD-r²SCAN": 3.97, "HISS": 4.44, "r²SCAN": 1.46}, "barrier_on_the_curves_eV": {"HSE06": "not found, as the level stops moving", "DD-r²SCAN": "not found, as the level stops moving", "HISS": "not found, as the level stops moving"}, "Marcus's_barrier_eV": {"HSE06": 1.83, "DD-r²SCAN": "over 2.5", "HISS": "over 2.5", "r²SCAN": 1.04}, "emitted_light_eV": {"HSE06": 2.24, "DD-r²SCAN": 3.17, "HISS": 3.51, "r²SCAN": 1.14}, "its_width_at_0_K_eV": {"HSE06": 0.32, "r²SCAN": 0.33}, "absorbed_light_that_frees_the_carrier_eV": {"r²SCAN": 1.77}, "direct_multiphonon_cross_section_at_300_K_cm²": {"r²SCAN": "under 1e-24"}, "in_HSE06": {"coupling_eV_per_u½Å": 0.0071, "coupling_taken_at": "Mg_Zn–v_Ga(-1)", "Sommerfeld_factor_at_300_K": 0.041}}, "hole_capture": {"reaction": "Mg_Zn–v_Ga(-2) + h⁺ → Mg_Zn–v_Ga(-1)", "centre": "attractive", "energy_released_eV": {"HSE06": 0.08, "DD-r²SCAN": 0.12, "HISS": -0.39, "r²SCAN": 0.33}, "barrier_on_the_curves_eV": {"r²SCAN": 0.0}, "Marcus's_barrier_eV": {"HSE06": 0.13, "DD-r²SCAN": 0.14, "HISS": 0.45, "r²SCAN": 0.0}, "absorbed_light_that_frees_the_carrier_eV": {"HSE06": 0.78, "DD-r²SCAN": 0.92, "HISS": 0.54, "r²SCAN": 0.65}, "doubts_on_the_cross_section": "An attractive centre often captures much faster through its hydrogen-like states. A value over 2.1e-14 cm² passes what s-wave scattering allows at 300 K, so it only shows that the capture is very fast.", "direct_multiphonon_cross_section_at_300_K_cm²": {"HSE06": 3e-16, "DD-r²SCAN": 1.8e-16, "HISS": 8.5e-23, "r²SCAN": 5.9e-14}, "its_range_among_the_hybrids_in_decades": 6.5, "in_HSE06": {"coupling_eV_per_u½Å": 0.014, "coupling_taken_at": "Mg_Zn–v_Ga(-1)", "Sommerfeld_factor_at_300_K": 35.0, "coefficient_at_300_K_cm³_per_s": 2.4e-09, "cross_section_cm²": {"150 K": 7.4e-18, "450 K": 1.2e-15}, "its_activation_energy_near_300_K_eV": 0.11}}, "agreement_between_methods": {"the_level_lies": {"in the gap's lower half": "HSE06, DD-r²SCAN and r²SCAN", "outside the gap": "HISS"}, "the_electron's_capture_is": {"inverted": "HSE06, DD-r²SCAN, HISS and r²SCAN"}, "the_hole's_capture_is": {"not inverted": "HSE06, DD-r²SCAN and HISS", "inverted": "r²SCAN"}, "range_of_λ_among_the_hybrids_as_percent_of_its_mean": 18}, "atoms_in_HSE06": {"orbital_that_takes_the_carrier": "By Löwdin's projections at x = 0.5 and one k-point, which can make like atoms differ, it has 22% on O7 (mostly p), 10% on O8 (mostly p), 9% on O1 (mostly p), 8% on O6 (mostly p) and 6% on O9 (mostly p), and 7% on the half of the atoms that is furthest from the defect.", "bonds_and_near_distances_that_change_most_Å_from_-1_to_-2": ["O1–O6 4.434 → 4.723", "O1–O8 2.920 → 3.149", "O7–O1 2.746 → 2.974", "Ga1–O7 1.929 → 2.155", "Zn1–O9 1.983 → 2.117", "In2–O9 2.197 → 2.118", "O9–In3 2.205 → 2.128", "In1–O11 2.258 → 2.328", "Zn2–O7 1.902 → 1.972"], "shortest_distances_between_a_vacancy's_neighbours_Å": ["O–O 2.75 → 2.97 (2.61 in the perfect crystal)", "O–O 2.96 → 3.10 (2.72 in the perfect crystal)", "O–O 2.92 → 3.15 (2.72 in the perfect crystal)", "O–O 3.32 → 3.22 (2.91 in the perfect crystal)", "O–O 3.30 → 3.29 (2.85 in the perfect crystal)", "O–O 3.33 → 3.34 (2.85 in the perfect crystal)"], "columns": "atom | place at x = 0, in Å from the defect's middle | move to x = 1, in Å | moments at x = 0 and 1, in μB | Bader charges likewise", "nearest_atoms": ["Mg1 | -0.01 -0.98 -1.19 | -0.01 0.02 -0.01 | 0.00 0.00 | 1.75 1.75", "O1 | 0.05 1.00 -1.14 | 0.02 -0.01 -0.27 | 0.00 0.00 | -1.22 -1.41", "O2 | 1.75 -1.91 -1.12 | 0.00 0.02 -0.04 | 0.00 0.00 | -1.42 -1.42", "O3 | 0.05 -1.24 0.80 | 0.01 0.03 -0.02 | 0.00 0.00 | -1.30 -1.38", "O4 | -1.79 -1.95 -1.15 | -0.01 0.01 -0.03 | 0.00 0.00 | -1.40 -1.41", "O5 | -0.05 -0.99 -3.26 | -0.01 -0.05 -0.03 | 0.00 0.00 | -1.36 -1.36", "O6 | -0.02 0.97 3.29 | 0.04 0.01 0.02 | 0.00 0.02 | -1.19 -1.26", "O7 | 1.79 2.01 0.72 | -0.03 -0.02 0.09 | 0.00 0.83 | -1.13 -0.77", "O8 | -1.84 2.11 0.78 | 0.00 -0.02 0.05 | 0.00 0.00 | -1.14 -1.31", "Ga1 | 1.66 1.93 -1.20 | -0.04 -0.03 -0.14 | 0.00 0.01 | 2.00 1.98", "Zn1 | -1.67 1.94 -1.22 | 0.03 -0.03 0.06 | 0.00 0.00 | 1.43 1.36", "Zn2 | 1.61 3.82 1.27 | 0.01 0.07 0.04 | 0.00 0.02 | 1.36 1.36", "In1 | 0.00 0.94 -4.19 | -0.03 0.01 0.12 | 0.00 0.00 | 1.97 1.98", "O9 | -1.70 1.90 -3.20 | -0.07 0.02 -0.07 | 0.00 0.00 | -1.22 -1.30", "O10 | 1.57 3.86 -1.11 | 0.02 -0.07 0.07 | 0.00 0.04 | -1.33 -1.33", "O11 | -1.68 0.02 -5.39 | -0.01 -0.02 -0.01 | 0.00 0.00 | -1.33 -1.34", "In2 | -3.35 0.94 -4.30 | 0.00 0.01 -0.01 | 0.00 0.00 | 1.98 1.97", "In3 | -1.67 3.82 -4.27 | 0.00 -0.02 0.01 | 0.00 0.00 | 1.98 1.97"]}, "curves_in_HSE06": {"columns": "x | Q in u½Å | the cell's energy in eV above its own minimum, of Mg_Zn–v_Ga(-1) | of Mg_Zn–v_Ga(-2). Brackets mark a point that the curve leaves out, as one charge's electrons are changing their state there or before it, and a dash one that wasn't obtained.", "points": ["-1.51 | -4.96 | 2.644 | 3.587", "-1.18 | -3.87 | 1.441 | 2.217", "-0.84 | -2.75 | 0.642 | 1.275", "-0.49 | -1.61 | 0.195 | 0.725", "0.00 | 0.00 | 0.000 | 0.431", "0.25 | 0.82 | 0.038 | 0.342", "0.50 | 1.64 | 0.136 | 0.184", "0.75 | 2.46 | 0.270 | 0.048", "1.00 | 3.28 | 0.427 | 0.000", "1.43 | 4.68 | 0.756 | 0.148", "1.86 | 6.09 | (1.252) | 0.613", "2.28 | 7.46 | (2.028) | 1.431", "2.68 | 8.78 | – | 2.661"]}, "host_crystal": {"primitive_cell_Å": ["6.6346 0.0248 0.0275", "-1.6479 2.8543 0.0000", "1.6985 0.9806 8.6074"], "supercell_matrix": [[-2, -3, 1], [0, 3, -1], [-1, -3, -1]], "nearest_image_Å": 13.2, "means_over_directions_in_r²SCAN": {"optical_permittivity": 4.05, "static_permittivity": 11.9, "mean_longitudinal_optical_phonon_meV": 70}, "masses_of_one_band_and_valley_in_HSE06": {"electron": {"density_of_states": 0.25, "harmonic_mean": 0.25}, "hole": {"density_of_states": 2.1, "harmonic_mean": 1.7}}}, "notes_on_the_results": {"notes_with_values_in_HSE06_unless_they_name_another_method": ["This Mg_Zn–v_Ga(-1) lies 1.40 eV above the lowest that was found at that charge, and so is metastable. The level between the two charges' lowest states is at 1.48 eV from the valence band's edge.", "Mg_Zn–v_Ga(-1) is never the lowest charge (a negative U), by at least 0.22 eV: 0 and -3 are equal at 1.68 eV from the valence band's edge.", "The search for starts, in HSE06 or r²SCAN, met a state a little under its own lowest Mg_Zn–v_Ga(-1), at this charge or another, in which the host had rearranged further or another defect had formed. That state wasn't taken as a start.", "At its own structure Mg_Zn–v_Ga(-1) has a lower electronic state than the one whose values are given: by 0.74 eV in HSE06 (net spin 2 μB), 1.08 eV in DD-r²SCAN (net spin 2 μB), 1.30 eV in HISS (net spin 2 μB) and 0.15 eV in r²SCAN (net spin 2 μB).", "At the other charge's structure Mg_Zn–v_Ga(-1) has a lower electronic state than the one whose values are given: by 1.12 eV in HSE06 (net spin 2 μB), 1.58 eV in DD-r²SCAN (net spin 2 μB), 1.81 eV in HISS (net spin 2 μB) and 0.15 eV in r²SCAN (net spin 2 μB).", "Mg_Zn–v_Ga(-2) is never the lowest charge (a negative U), by at least 0.02 eV: 0 and -3 are equal at 1.68 eV from the valence band's edge.", "In HSE06, DD-r²SCAN and HISS the level stops moving along the line before it reaches the conduction band. An excited state, which an extended curve may follow, or other motions could still take it there, so this doesn't show that electrons are captured slowly.", "In DD-r²SCAN and HISS the curves leave out one or more points at or between the minima, from where the energy or slope breaks from their trend, so barriers beyond that are less sure.", "In HISS the level lies outside the gap, so one of the two charges would give up its carrier to a band."]}, "run_times": ["HSE06 relaxation and search for lower electronic states in our DFT code, 4 runs (167 atoms): 25 to 72 s each on one H100.", "HSE06 in our DFT code: both charges' relaxations, the points of both curves, and the searches for lower electronic states (167 atoms): 320 s on one H100.", "HSE06 relaxation of the perfect supercell, and band edges in the primitive cell, in our DFT code (168 atoms): 20 s on one H200.", "HSE06 electron–phonon couplings with the band edges in our DFT code (167 atoms): 82 s on one H100.", "DD-r²SCAN in our DFT code: both charges' relaxations, the points of both curves, and the searches for lower electronic states (167 atoms): 518 s on one H100.", "DD-r²SCAN relaxation of the perfect supercell, and band edges in the primitive cell, in our DFT code (168 atoms): 27 s on one H200.", "HISS in our DFT code: both charges' relaxations, the points of both curves, and the searches for lower electronic states (167 atoms): 461 s on one H100.", "HISS relaxation of the perfect supercell, and band edges in the primitive cell, in our DFT code (168 atoms): 41 s on one H200.", "r²SCAN in our DFT code: both charges' relaxations, the points of both curves, and the searches for lower electronic states (167 atoms): 1,658 s on 32 vCPUs (Intel Xeon 6975P-C).", "r²SCAN relaxation of the perfect supercell, and band edges in the primitive cell, in our DFT code (168 atoms): 18 s on 32 vCPUs (AMD EPYC)."]}